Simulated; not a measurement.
{"formula": "K2MgF4", "space_group": "I4/mmm", "property": "Seebeck coefficient against doping and temperature", "of": {"carriers": "holes"}, "method": {"name": "Boltzmann equation at a constant relaxation time, on HSE06's bands with spin–orbit coupling, as our own script fitted them to its levels and r²SCAN's", "program": "The DFT code and BoltzTraP2 26.3.1", "known_error": "In our only tests with gaps over 1 eV in r²SCAN, on three oxides and TiCoSb, whose gaps reach 2.2 eV, it fell short of all 14 measured coefficients, typically by a third."}, "notes": ["BoltzTraP2 interpolated the bands from 83 k-points that symmetry leaves distinct, and misses further points near the edges by about 2 meV.", "Each mass is that of one parabolic band with as many holes and the same conductivity or Seebeck coefficient.", "The values without an axis are for grains of all orientations side by side.", "While one sign of carrier conducts, the coefficient depends on how the relaxation time changes with energy, and not on its length. The second set of values has scattering in proportion to the density of states, which in doped crystals missed measurements by more, nearly always falling short, and sometimes had the wrong sign.", "Doping only moves the Fermi level in the static crystal's bands, which is crude at 10²¹ per cm³. Phonon drag and polarons are left out, and whether the crystal can be so doped or so heated isn't calculated.", "The remaining notes are on the crystal's structure and ground state.", "The gap of a halide in r²SCAN is typically 25 to 35% too narrow, by our tests."], "caution": "Some of these results are doubtful; see the notes after them.", "structure": {"cell": {"a": 3.959, "c": 13.126}, "sites": [["K", "4e", 0, 0, 0.3524], ["Mg", "2a", 0, 0, 0], ["F", "4c", 0, 0.5, 0], ["F", "4e", 0, 0, 0.1522]], "relaxed_in": "r²SCAN", "starting_structure": "a calculated one from the Materials Project"}, "values": {"net_doping_per_cm3": [1e+18, 1e+19, 1e+20, 1e+21], "seebeck_coefficient_microvolt_per_K": {"300 K": [763, 565, 368, 186], "600 K": [888, 689, 492, 299], "900 K": [948, 750, 552, 356]}, "seebeck_coefficient_with_scattering_by_density_of_states_microvolt_per_K": {"300 K": [689, 491, 294, 108], "600 K": [813, 615, 417, 225], "900 K": [888, 690, 492, 298]}, "seebeck_coefficient_by_axis_microvolt_per_K": {"a": {"300 K": [784, 586, 389, 206], "600 K": [908, 710, 512, 319], "900 K": [965, 767, 569, 372]}, "c": {"300 K": [728, 530, 333, 147], "600 K": [829, 630, 432, 237], "900 K": [877, 678, 480, 283]}}, "conductivity_over_relaxation_time_1e18_per_ohm_m_s": {"300 K": [0.0028, 0.028, 0.28, 2.3], "600 K": [0.0015, 0.015, 0.15, 1.4], "900 K": [0.0012, 0.012, 0.12, 1.2]}, "conductivity_over_relaxation_time_by_axis_1e18_per_ohm_m_s": {"a": {"300 K": [0.0026, 0.026, 0.26, 2.3], "600 K": [0.0016, 0.016, 0.16, 1.6], "900 K": [0.0014, 0.014, 0.14, 1.4]}, "c": {"300 K": [0.0032, 0.032, 0.31, 2.3], "600 K": [0.0012, 0.012, 0.11, 1.0], "900 K": [0.00068, 0.0068, 0.068, 0.64]}}, "fermi_level_below_the_valence_band_top_eV": {"300 K": [-0.18, -0.12, -0.06, 0.01], "600 K": [-0.42, -0.3, -0.18, -0.06], "900 K": [-0.69, -0.51, -0.33, -0.15]}, "conductivity_mass_in_electron_masses": {"300 K": [10, 10, 10, 12], "600 K": [19, 19, 19, 20], "900 K": [24, 24, 24, 24]}, "seebeck_mass_in_electron_masses": {"300 K": [8.1, 8.1, 8.1, 8.5], "600 K": [11, 11, 11, 11], "900 K": [11, 11, 11, 11]}, "highest_power_factor_over_relaxation_time_1e10_W_per_m_K2_s": {"300 K": 7.9, "600 K": 12, "900 K": 15}, "doping_at_that_power_factor_per_cm3": {"300 K": 1e+21, "600 K": 1e+21, "900 K": 1e+21}, "seebeck_coefficient_at_that_power_factor_microvolt_per_K": {"300 K": 186, "600 K": 299, "900 K": 356}, "gap_of_these_bands_eV": 8.83}, "ground_state": {"method": "r²SCAN", "program": "dft", "energy_above_hull_meV_per_atom": 0, "magnetic_order": "none"}, "notes_on_the_results": {"notes": ["The holes are so heavy that they may hop rather than move in bands, which the calculation assumes.", "The bands are r²SCAN's, corrected by a fit to HSE06's own levels at 55 k-points. Near the edges the fit misses a point that is left out of it by about 1 meV, on average.", "The bands have a gap of 8.83 eV, against a gap of 7.50 eV in r²SCAN with spin–orbit coupling.", "Within 0.3 eV of their top, the valence bands have maxima at the zone-boundary point k = (0.5, 0.5, 0) (2 valleys), at the zone-boundary point k = (0.5, 0.5, 0.5) (2 valleys, 0.08 eV lower), at Γ (one valley, 0.14 eV lower), at Γ (one valley, 0.17 eV lower) and further off at other points. Here k is in the reciprocal axes of the conventional cell. Valleys with a barrier of under 15 meV between them count as one.", "The highest power factor is sought among the dopings of 10¹⁷ to 10²¹ per cm³ that give the coefficient the carriers' own sign, and leave the Fermi level within 0.5 eV of the gap. At 300, 600 and 900 K it is still rising at one of those limits."]}, "run_times": {"this_property": ["r²SCAN+SOC single point with band energies, 2 runs (7 atoms, 100 k-points): 7 s (bands at 48 k-points) and 8 s (bands at 59 k-points) on 16 vCPUs (AMD EPYC).", "r²SCAN+SOC single point with band energies, 2 runs (7 atoms, 100 k-points): 10 s (bands at 12 k-points) and 13 s (bands at 16 k-points) on 4 vCPUs (AMD EPYC).", "Gaussian-process model of a hybrid's correction to the bands, 3 runs: 1 to 2 s each on 4 vCPUs, summing to 5 s.", "HSE06+SOC single point with band energies, 2 runs (7 atoms, 75 k-points, light settings): 30 s (bands at 19 k-points) and 34 s (bands at 24 k-points) on 16 vCPUs (AMD EPYC).", "BoltzTraP2, band interpolation and Boltzmann transport (7 atoms, 10 bands, 83 irreducible k-points): 5 s on 4 vCPUs (AMD EPYC).", "BoltzTraP2, band interpolation and search for valleys (7 atoms, 10 bands, 83 irreducible k-points): 4 s on 4 vCPUs (AMD EPYC).", "Together these used 24 vCPU-minutes."]}}